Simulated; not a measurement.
{"formula": "SrAu5Ge2", "space_group": "Immm", "property": "Bader charges", "method": {"name": "r²SCAN, with Bader's analysis of the density", "program": "our DFT code", "known_error": "In our tests on over 100 crystals, our DFT code's and VASP's mean charges of an element differed by 0.01 e in the median, and by about 0.3 e at most, in perchlorates, where our DFT code's match a calculation with all the electrons."}, "notes": ["Sites are numbered by element in the order of the structure's list, and are given only where an element's atoms differ by 0.05 e or more.", "A Bader charge is not an oxidation state: in a salt it's usually smaller, and in an alloy it also counts how the atoms share the space.", "Our own script averages the atoms' charges, and gives any maximum of the density on a bond between two like atoms of a non-metal or metalloid to those atoms.", "Electrons between the atoms, as in an electride, count as an atom's unless the density has a maximum there.", "The values leave out spin–orbit coupling."], "values": {"mean_charges_e": {"Sr": 1.5, "Au": -0.44, "Ge": 0.34}, "charges_of_unlike_sites_e": {"Au1": -0.32, "Au2": -0.47}, "mean_basin_volumes_Å3": {"Sr": 19.2, "Au": 22.6, "Ge": 16.5}}, "structure": {"cell": {"a": 4.449, "b": 7.242, "c": 10.236}, "sites": [["Sr", "2a", 0, 0, 0], ["Au", "2d", 0.5, 0, 0.5], ["Au", "8l", 0, 0.1957, 0.3601], ["Ge", "4j", 0.5, 0, 0.2524]], "relaxed_in": "r²SCAN", "starting_structure": "a calculated one from the Alexandria database"}, "ground_state": {"method": "r²SCAN", "program": "our DFT code", "energy_above_hull_meV_per_atom": 46, "magnetic_order": "none"}, "run_times": {"this_property": ["Our DFT code, r²SCAN single point with Bader charges (8 atoms, 576 k-points): 29 s on 4 vCPUs (AMD EPYC)."]}}